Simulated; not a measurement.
{"material": "amorphous Si₄₂Al₃₄Sr₂₄ oxide", "nominal_atomic_percent": {"Al": 13.13, "O": 61.39, "Si": 16.22, "Sr": 9.27}, "how_its_cells_were_made": "The learned potential PET-MAD-S 1.6 cooled 6 melts of about 99 atoms (starting temperature 3900 to 4400 K) at 86 to 96 K/ps, with its pressure corrected to DFT's, to 45% of their starting temperature, and then to 300 K in a few ps. VASP, in r²SCAN+rVV10 without spin, then relaxed each glass's atoms and volume at 0 K. Springs kept the hot anions from pairing. So fast a quench leaves more disorder than a real glass has, and the composition may really crystallise or unmix.", "cells": 6, "density": {"method": "The volume that VASP's r²SCAN+rVV10 gave after the learned potential's quench.", "known_error": "It was 4% from the measured density (root mean square) in 45 oxide glasses and dense films.", "g_per_cm3": 3.08}, "thermal_conductivity": {"method": "Calculated by the harmonic theory of Allen and Feldman, in r²SCAN+rVV10 without spin, by our plane-wave PAW DFT code. That relaxed each cell's atoms again at its volume, to 0.003 eV/Å, and found its force constants by perturbation theory, at 500 eV and Γ. They were interpolated to 4×4×4 wavevectors, with the long-ranged forces of the Born charges. A mode's diffusivity sums its couplings to the others by the heat flux, and we gave that sum's delta function a Gaussian's standard deviation of 1.3 to 1.4 meV, which is four spacings of the lower half of the modes. The modes have Bose–Einstein statistics, and the structure is frozen at every temperature. Anharmonicity, the long free paths of sound waves, any electrons' heat and a film's interfaces are left out.", "known_error": "It usually reads low, and it failed its check on films. For about 55 bulk oxide glasses at room temperature, it gave a median 0.8 of the measured value, and 0.65 to 1.1 for eight in ten. About a quarter of those were measured as diffusivities, which we multiplied by our own heat capacities. For 19 oxide and nitride films the median was 0.8 too, but that range was 0.5 to 1.6, and it predicted the changes between one laboratory's films no better than assuming none. In–Zn and In–Ga–Zn oxides read 0.45 to 0.75, and no oxide of Hf or Zr could be checked. Other temperatures are nearly unchecked, and the cold values can be much lower still, as Si₃N₄'s was at 100 K.", "numerical_tests": "In tests on three to fourteen oxide cells each, other k-points, a higher cutoff or HSE06 moved the value at 300 K by under 2%. Twice the atoms moved Al₂O₃'s by 2%, and SiO₂'s by −1 ± 8%. VASP's force constants, with our own sum, agreed within 3% in two cells.", "at_300_k_w_per_m_k": 0.752, "its_standard_error_over_the_cells": 0.02, "by_cell_at_300_k_w_per_m_k": {"1": 0.767, "2": 0.79, "3": 0.805, "4": 0.718, "5": 0.669, "6": 0.763}, "thermal_diffusivity_at_300_k_mm2_per_s": 0.39, "by_temperature_w_per_m_k": {"100 K": 0.39, "150 K": 0.531, "200 K": 0.629, "250 K": 0.699, "300 K": 0.752, "400 K": 0.823, "500 K": 0.866, "600 K": 0.893}}, "minimum_thermal_conductivity": {"method": "Cahill and Pohl's formula, for comparison, with the speeds of sound from Voigt's averages of VASP's r²SCAN+rVV10 elastic constants. For those a learned potential proposed how the ions follow a strain.", "known_error": "For about 75 oxides and nitrides, the value at 300 K was a median 1.0 times the measured one, and 0.7 to 1.6 for eight in ten. Such cells' Young's moduli average about a fifth under the measured ones, so the speeds are probably a tenth low.", "longitudinal_and_transverse_speeds_km_per_s": [5.43, 3.07], "at_300_k_w_per_m_k": 0.98, "at_high_temperature_w_per_m_k": 1.1}, "thermodynamics": {"method": "Our harmonic sums over the same r²SCAN+rVV10 modes of our DFT code, at constant volume.", "known_error": "They weren't checked against measurements. They leave out anharmonicity, expansion, the glass transition and the configurational entropy.", "heat_capacity_j_per_g_k": {"100 K": 0.249, "150 K": 0.373, "200 K": 0.475, "250 K": 0.559, "300 K": 0.627, "400 K": 0.726, "500 K": 0.79, "600 K": 0.832}, "vibrational_entropy_at_300_k_j_per_k_and_mole_of_atoms": 16.8, "zero_point_energy_mev_per_atom": 89.4}, "vibrations": {"method": "Our sums over the same harmonic r²SCAN+rVV10 modes and Allen–Feldman diffusivities of our DFT code, with the cells pooled. A participation ratio is 1 where all atoms share a mode's energy equally.", "known_error": "They weren't checked against measurements. In four cells of various glasses, VASP's wavenumbers agreed within about 5 cm⁻¹ (root mean square). So small a cell describes the lowest band poorly, and overstates a localised mode's participation ratio.", "columns": ["per cent of the modes", "their mean diffusivity in mm²/s", "per cent of the conductivity at 300 K", "their mean participation ratio at Γ", "per cent of the infrared intensity at Γ, by the Born charges of every cell"], "by_wavenumber_per_cm": {"0 to 100": [8.2, 0.647, 20.6, 0.2, 1.0], "100 to 200": [15.1, 0.502, 28.6, 0.38, 3.0], "200 to 300": [12.9, 0.399, 17.9, 0.46, 3.2], "300 to 400": [12.4, 0.36, 14.0, 0.42, 5.6], "400 to 500": [11.0, 0.285, 8.6, 0.42, 9.7], "500 to 600": [7.0, 0.205, 3.3, 0.32, 5.2], "600 to 700": [7.2, 0.239, 3.2, 0.3, 8.9], "700 to 800": [6.1, 0.163, 1.5, 0.23, 8.4], "800 to 900": [3.8, 0.084, 0.4, 0.09, 11.2], "900 to 1000": [7.2, 0.139, 0.9, 0.15, 21.9], "1000 to 1100": [7.1, 0.202, 0.9, 0.16, 17.4], "1100 to 1200": [1.9, 0.197, 0.2, 0.09, 4.4], "1200 to 1300": [0.1, 0.047, 0.0, 0.02, 0.2]}}, "dielectric_response": {"method": "Perturbation theory in r²SCAN+rVV10 by our DFT code, on a shifted 2×2×2 mesh, with the ions' part from the harmonic modes at Γ. One soft mode can dominate that part in a cell, so these are medians over every cell.", "known_error": "These weren't themselves checked against measurements. In 356 oxide cells both constants were a median 2% above those of a method in VASP, whose static constant erred by about 25% against measured oxides. That one was 1.6 to 1.8 times too high for five of nine films with much La or Zr, and only 0.4 to 0.6 of the four highest measured constants, those of Nb₂O₅, SrTa₂O₆, LaLuO₃ and a bismuth borate.", "electronic_dielectric_constant": 2.54, "static_dielectric_constant": 7.93, "mean_born_charges_e": {"Al": 2.64, "O": -1.73, "Si": 3.04, "Sr": 2.44}}, "run_times": ["r²SCAN+rVV10 relaxation, perturbation theory with a field and Allen–Feldman sums in our DFT code, 6 runs (96 to 101 atoms): 355 to 517 s each on 16 vCPUs (AMD EPYC)."]}